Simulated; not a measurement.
{"fragment": "Ir(EtCp)(cod)", "formula": "IrC15H21", "abbreviations": {"EtCp": "ethylcyclopentadienyl, C7H9", "cod": "1,5-cyclooctadiene, C8H12"}, "face": "IrSi(011)", "about": "Part of a network of reactions for the thermal atomic layer deposition of IrSi on itself. The slab was cut from the crystal at rev-vdW-DF2's lattice (a = 5.556, b = 3.295, c = 6.265 Å), and is 7.4 Å thick, with its lowest 50% of atoms held and Si outermost. In rev-vdW-DF2 it had the lowest surface energy, by only 1 to 3%, of 38 endings of 9 low-index faces that aren't polar, each in its smallest cell, at chemical potentials midway between those of the film's equilibria with its two neighbouring solids. In rev-vdW-DF2's tests of this slab with Cl, CO and an adatom, a finer k-mesh than the energies' moved an energy of adsorption by up to 0.03 eV (1.6%), and more held layers by 0.07 eV (4.1%), where the percentages are of those energies' mean size.", "method": "Plane-wave PAW DFT. rev-vdW-DF2 made the structures and vibrations, from starts that learned potentials proposed, and r²SCAN+rVV10, optB88-vdW and RPBE are single points on those structures. optB88-vdW is close kin to rev-vdW-DF2, so their agreement shows little, and RPBE has no dispersion, so it binds large fragments too weakly. A star marks what is adsorbed. Each fragment is alone in its cell on a clean face, where a film that grows is crowded and rough. Energies are electronic, with no zero-point energy unless they say so. The slab is Ir48Si48, with its lowest 48 atoms held, in a cell of 1.57 nm² by 27.5 Å, with a dipole correction. Its k-mesh is 2×2 shifted for structures and 2×2 shifted for energies, which are extrapolated from a Gaussian smearing of 0.2 eV. Each energy had a search for lower electronic states. rev-vdW-DF2's also tested for a magnet, and the other methods have spin only where it found one. Free molecules and solids were relaxed in rev-vdW-DF2 too, in cells and meshes of their own, and each method has one cutoff for them and the slab. Atoms count as bonded within 1.22 times the sum of their covalent radii plus 0.1 Å, and hollows of different stacking aren't told apart. Wavenumbers are with the slab held still, so by the reduced mass the stretch of a bond to one of its atoms is too low, by up to about half where that atom is much the lighter.", "search": "The learned potential PET-MAD relaxed 112 starts, which were made by bringing the free molecule down onto the face, so a form that lies behind a barrier isn't among them. It then tried 96 changes to the lowest. Another learned potential relaxed 144 more starts. DFT relaxed 4 of the proposed structures. Its metal stayed off the slab. ", "known_errors": ["Against 9 binding energies of H, O and small molecules on Ru, Rh and Ir, derived from measurements, the mean absolute error was 0.33 eV (29% of the mean size) in rev-vdW-DF2, 0.49 (43%) in r²SCAN+rVV10, 0.33 (29%) in optB88-vdW and 0.29 (25%) in RPBE. In rev-vdW-DF2, all of them were too strong. RPBE's error is mostly that of NH₃ and two alkanes, which it binds too weakly or not at all. In rev-vdW-DF2, 7 differences between them of over 0.2 eV (0.61 on average) were 25% off, and 100% had the right sign. So rev-vdW-DF2 missed our pass mark (0.2 eV and 25%, with differences under 50% off and 85% right in sign). Trends between faces are barely tested. No measured case had a halogen, a precursor or a large ligand, or was on Mo or a compound.", "In all 26 whole reactions that were checked against tabulated enthalpies (of metal halides, carbonyls and RuO₄), all four methods put the way from the gaseous precursor to the film too far uphill, by a mean 1.6 to 1.9 eV a molecule (47% to 57% of the mean size). Their spread doesn't show this error, and how it's shared among the steps is unknown.", "A random 75 early fragments were searched again, about three times as hard and from another seed. In rev-vdW-DF2 that found a state over 0.1 eV lower (3% of a mean formation energy) in 6 of them, by at most 0.8 eV. The larger ones among them had had about 50 to 65 starts on PET-MAD, where later ones have 112."], "adsorption_energy_eV": {"reaction": "Ir(EtCp)(cod)(g) → Ir(EtCp)(cod)*", "rev-vdW-DF2": -1.38, "r²SCAN+rVV10": -1.65, "optB88-vdW": -1.5, "RPBE": 0.66, "range": "2.31 eV, 178% of their mean size (0.27 eV without RPBE)", "signs": "differ, but only by RPBE's"}, "formation_energy_eV": {"reaction": "Ir(solid) + 15 CH4(g) → Ir(EtCp)(cod)* + 19.5 H2(g)", "rev-vdW-DF2": 14.01, "r²SCAN+rVV10": 15.62, "optB88-vdW": 13.87, "RPBE": 18.35, "range": "4.48 eV, 29% of their mean size (1.75 eV without RPBE)", "signs": "agree"}, "desorption": {"about": "Whole, by detailed balance with an ideal gas, assuming that every collision sticks with no barrier, on 15 sites a nm². It may react sooner. The adsorbate's atoms vibrate harmonically on a rigid slab, with imaginary modes and those under 50 cm⁻¹ raised to that, which understates the entropy of what is loosely bound.", "°C": [200, 300, 400], "rev-vdW-DF2_zero_point_change_on_adsorbing_eV": 0.02, "free_energy_of_adsorption_at_10_Pa_eV": {"rev-vdW-DF2": [0.1, 0.4, 0.7], "r²SCAN+rVV10": [-0.17, 0.13, 0.43], "optB88-vdW": [-0.02, 0.28, 0.58]}, "log10_rate_constant_per_s": {"rev-vdW-DF2": [4.7, 7.1, 8.7], "r²SCAN+rVV10": [1.9, 4.7, 6.7], "optB88-vdW": [3.4, 6.0, 7.8], "range": [2.8, 2.4, 2.0]}, "unbound_at_this_structure_or_too_weakly_bound_for_a_rate_in": ["RPBE"]}, "in_rev-vdW-DF2": {"bonded": "Ir to 1 Si", "bonds_to_the_slab_Å": {"Ir1–Si(s)": [2.83]}, "own_bonds_Å": {"C2–C6": 1.53, "Ir1–C9": 2.28, "C6–C9": 1.5, "Ir1–C10": 2.25, "C9–C10": 1.44, "Ir1–C12": 2.24, "C10–C12": 1.43, "Ir1–C14": 2.3, "C12–C14": 1.44, "Ir1–C16": 2.31, "C9–C16": 1.44, "C14–C16": 1.42, "Ir1–C18": 2.19, "Ir1–C20": 2.16, "C18–C20": 1.42, "C20–C22": 1.51, "C22–C25": 1.53, "Ir1–C28": 2.16, "C25–C28": 1.52, "Ir1–C30": 2.18, "C28–C30": 1.42, "C30–C32": 1.51, "C18–C35": 1.52, "C32–C35": 1.53}, "bader_charge_e": 0.33, "bader_charges_e": {"Ir1": 0.42, "C2": 0.03, "C6": 0.06, "C9": -0.08, "C10": -0.1, "C12": -0.11, "C14": -0.07, "C16": -0.08, "C18": -0.09, "C20": -0.08, "C22": 0.06, "C25": 0.05, "C28": -0.09, "C30": -0.08, "C32": 0.03, "C35": 0.03}, "work_function_eV": {"clean": 4.95, "with_it": 3.35}, "largest_move_of_a_slab_atom_Å": 0.31, "wavenumbers_cm-1": "33 38 41 52 63 90 93 100 112 127 166 184 216 220 245 260 266 283 310 320 348 371 392 414 469 489 515 554 575 590 628 678 699 766 787 794 815 820 821 832 844 864 882 884 888 893 906 961 971 975 988 999 1005 1013 1024 1038 1048 1053 1061 1083 1141 1159 1169 1179 1189 1219 1219 1228 1255 1269 1285 1296 1304 1316 1340 1343 1346 1354 1364 1381 1390 1413 1418 1423 1431 1444 1448 1450 1457 1458 2754 2881 2896 2908 2910 2929 2941 2943 2949 2958 2978 2982 2991 3003 3015 3016 3050 3076 3125 3133 3147", "poses_and_their_eV_above_it_on_the_structures_mesh": [["Ir to 1 Si", 0.0], ["C to 1 Si", 0.29]], "structure_Å": "Ir1 0.00 0.00 3.12; C2 3.16 2.33 3.80; H3 3.31 2.07 4.86; H4 2.20 2.85 3.70; H5 3.95 3.05 3.52; C6 3.24 1.11 2.89; H7 4.26 0.68 2.93; H8 3.09 1.41 1.84; C9 2.28 0.00 3.19; C10 1.82 -0.97 2.23; H11 2.09 -0.96 1.17; C12 1.04 -1.97 2.89; H13 0.59 -2.84 2.41; C14 1.07 -1.67 4.29; H15 0.57 -2.23 5.08; C16 1.81 -0.47 4.47; H17 1.97 0.03 5.43; C18 -2.17 -0.18 2.84; H19 -2.37 -0.93 2.07; C20 -1.79 -0.69 4.11; H21 -1.74 -1.79 4.19; C22 -2.01 0.02 5.43; H23 -3.07 -0.08 5.73; H24 -1.42 -0.50 6.20; C25 -1.58 1.49 5.36; H26 -2.42 2.13 5.06; H27 -1.28 1.83 6.37; C28 -0.42 1.69 4.40; H29 0.53 1.97 4.87; C30 -0.60 2.09 3.05; H31 0.19 2.70 2.58; C32 -1.98 2.33 2.50; H33 -1.89 2.57 1.42; H34 -2.41 3.25 2.95; C35 -2.91 1.12 2.66; H36 -3.62 1.27 3.49; H37 -3.53 1.03 1.75; Si(s) -0.21 0.21 0.31"}, "run_times": ["a search for a fragment's poses with the learned potential PET-MAD (133 atoms): 1,322 s on 16 vCPUs (AMD EPYC).", "relaxations with a learned potential, and not DFT (133 atoms): 36 s on one shared H100.", "rev-vdW-DF2 relaxation of a slab, 5 runs (96 to 133 atoms): 55 to 2,040 s each on 16 vCPUs (AMD EPYC, Intel Xeon).", "rev-vdW-DF2 single point on a slab, with a search for lower electronic states, 3 runs (96 to 133 atoms): 26 to 411 s each on 16 vCPUs (AMD EPYC, Intel Xeon).", "r²SCAN+rVV10 single point on a slab, with a search for lower electronic states, 2 runs (96 to 133 atoms): 161 to 303 s each on 16 vCPUs (AMD EPYC, Intel Xeon).", "optB88-vdW single point on a slab, with a search for lower electronic states, 2 runs (96 to 133 atoms): 31 to 103 s each on 16 vCPUs (AMD EPYC, Intel Xeon).", "RPBE single point on a slab, with a search for lower electronic states, 2 runs (96 to 133 atoms): 26 to 77 s each on 16 vCPUs (AMD EPYC).", "rev-vdW-DF2 force constants of an adsorbate by finite differences in the DFT code, 7 runs (133 atoms): 733 to 2,555 s each on 16 vCPUs (AMD EPYC, Intel Xeon)."]}